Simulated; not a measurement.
{"material": "ScZn on β-Ga₂O₃(001)", "family": "contacts to zinc oxide and gallium oxide", "design": {"semiconductor": "beta-Ga2O3", "face": "(001)", "contact": "ScZn"}, "name": "ScZn on β-Ga₂O₃(001)", "semiconductor": "beta-Ga2O3", "semiconductor_face": "(001)", "contact": "ScZn", "contact_structure": "relaxed from COD 1527719", "contact_space_group": "Pm-3m", "spin": "none, so any magnetic order is left out", "terminating_element": null, "segregated_element": null, "method": "Periodic cells of alternating semiconductor and contact, each with two interfaces and its own orientation of the contact, which takes the strain. The learned potential PET-MAD chose each cell's endings and arrangement. The DFT code then relaxed all but the semiconductor's middle in r²SCAN (PAW, 480 eV). A barrier joins r²SCAN's Fermi level to the bulk's HSE06 band edges through the electrostatic potential in that middle. It and the interface energy are means of the cell's two interfaces. The interface energy is against the bulk semiconductor and the strained contact, whose strain energy is the learned potential's, at the chemical potentials given, which are in the middle of any range that is left free, and against the pure element for any added atoms. That with no reservoir has each cell at the potentials that favour it least, of those that the two crystals allow. A relaxation has settled once its forces are under 0.12 eV/Å and the next step promises under 0.03 eV, or once they are under 0.35 eV/Å and two steps have gained under 0.03 eV.", "check_against_measurements": {"summary": "This method failed its comparison with measurements on such contacts. Against published electron barriers of 28 contacts on ZnO and β-Ga₂O₃, it was 0.57 eV off (root mean square), and 0.28 eV too low on average. The difference between two contacts was 0.75 eV off, which is worse than the 0.25 eV of predicting none, as it makes barriers vary with the metal far more than measured ones do. Compounds and interface energies are unchecked. That comparison came before the search was made to favour stoichiometric faces, and a rerun of most of its cases was still worse than predicting none. The calculated gaps of ZnO and β-Ga₂O₃ are only 2.50 and 4.19 eV, against a measured 3.35 (as quoted in Allen's thesis, University of Canterbury, 2008) and 4.88 (as quoted by Mock et al., Physical Review B 96, 245205, 2017), so hole barriers are probably too low. So these values are this method's, and aren't known to be a real contact's.", "properties": {}}, "notes": ["every interface is clean and at 0 K; the search lets the outer 3 to 4 Å of each crystal mix, which for a reactive metal can take up most or all of the contact, as that may be only 11 Å thick", "the search is short and can miss the lowest arrangement, and the barriers have no image lowering or band bending", "the k-mesh is shifted to leave out the zone's centre, so states at a band's very edge aren't sampled; a negative barrier means that the Fermi level lies in the band, and its size is rough", "in choosing the cells, any more or less O than a stoichiometric face has was priced at whichever end of the semiconductor's range of chemical potentials favours it least"], "caution": "Some of these results are doubtful; see the notes after them.", "electron_barrier_eV": -0.1, "hole_barrier_eV": 4.29, "hse06_band_gap_eV": 4.19, "interface_energy_J_per_m2": -3.76, "interface_energy_with_no_reservoir_J_per_m2": -1.64, "values_are": "means over the cells", "cells_without_a_result": 0, "barrier_standard_error_eV": 0.14, "barrier_standard_error_is": "from the 0.27 eV by which such a contact's cells usually scatter", "chemical_potentials_against_the_elements_eV": {"Ga": -2.61, "O": -1.74, "Sc": -0.43, "Zn": -0.43}, "cells": [{"contact_face": "(111)", "contact_strains_percent": [4.0, -6.8], "area_angstrom2": 74.5, "formula": "Ga64O108Sc24Zn24", "electron_barrier_eV": -0.31, "hole_barrier_eV": 4.49, "interface_energy_J_per_m2": -4.14, "rough_electron_barriers_at_the_semiconductors_upper_and_lower_faces_from_the_field_in_its_middle_eV": [-0.44, -0.17], "k_mesh": [4, 4, 1], "largest_force_eV_per_angstrom": 0.118, "relaxation_settled": true, "thickest_mixed_layer_angstrom": 1.0, "contact_atoms": 48, "contact_atoms_over_3.6_angstrom_from_the_semiconductors": 17, "structure_from_the_learned_potential": {"lattice_angstrom": [[4.557, 6.128, 0.0], [-7.596, 6.128, 0.0], [1.794, -3.728, 35.679]], "species": ["Zn", "Zn", "Zn", "Zn", "Zn", "Zn", "Zn", "Zn", "O", "O", "Sc", "Sc", "Sc", "Sc", "Sc", "Sc", "O", "O", "O", "O", "O", "O", "O", "O", "Ga", "O", "Ga", "Ga", "O", "O", "O", "Ga", "Ga", "Ga", "Ga", "Ga", "O", "O", "O", "O", "O", "O", "O", "O", "Ga", "Ga", "Ga", "Ga", "O", "O", "O", "O", "Ga", "Ga", "Ga", "Ga", "O", "O", "O", "O", "O", "O", "O", "O", "Ga", "Ga", "Ga", "Ga", "O", "O", "O", "O", "Ga", "Ga", "Ga", "Ga", "O", "O", "O", "O", "O", "O", "O", "O", "Ga", "Ga", "Ga", "Ga", "O", "O", "O", "O", "Ga", "Ga", "Ga", "Ga", "O", "O", "O", "O", "O", "O", "O", "O", "Ga", "Ga", "Ga", "Ga", "O", "O", "O", "O", "Ga", "Ga", "Ga", "Ga", "O", "O", "O", "O", "O", "O", "O", "O", "Ga", "Ga", "Ga", "Ga", "O", "O", "O", "O", "Ga", "Ga", "Ga", "Ga", "O", "O", "O", "O", "O", "O", "O", "O", "Ga", "Ga", "Ga", "Ga", "O", "O", "O", "O", "Ga", "Ga", "Ga", "Ga", "O", "O", "O", "O", "O", "O", "O", "O", "Ga", "Ga", "Ga", "Ga", "O", "O", "Ga", "Ga", "Ga", "Ga", "O", "O", "O", "O", "O", "O", "O", "O", "O", "O", "Sc", "Sc", "Sc", "Sc", "Sc", "O", "O", "Sc", "Zn", "Zn", "Zn", "Zn", "Zn", "Zn", "Zn", "Zn", "Sc", "Sc", "Sc", "Sc", "Zn", "Zn", "Zn", "Zn", "Sc", "Sc", "Sc", "Sc", "Zn", "Zn", "Zn", "Zn", "Sc", "Sc", "Sc", "Sc"], "cartesian_positions_angstrom": [[-2.673, 9.514, -15.09], [-2.739, 4.933, -15.168], [0.48, 2.581, -14.994], [1.377, 6.622, -14.624], [2.41, 3.976, -15.104], [-1.903, 2.686, -14.343], [-1.245, 6.809, -14.312], [-2.558, 8.324, -13.045], [-7.521, 6.161, -13.24], [-4.83, 6.524, -13.181], [-1.459, 10.963, -12.746], [0.005, 4.686, -12.835], [3.108, 5.1, -12.404], [-6.343, 7.704, -12.458], [-3.082, 5.381, -12.42], [0.486, 7.857, -12.24], [-4.458, 3.833, -11.819], [-2.993, 9.936, -11.776], [1.553, 3.681, -11.87], [-1.594, 4.098, -11.837], [0.098, 6.275, -10.944], [-6.099, 6.258, -10.829], [3.008, 6.113, -10.719], [-3.054, 6.278, -10.674], [-3.015, 9.364, -10.018], [1.507, 8.408, -10.158], [-1.509, 3.322, -10.179], [0.011, 9.519, -9.98], [-1.445, 8.41, -9.973], [-0.003, 2.248, -10.187], [-4.584, 8.434, -9.927], [1.504, 3.325, -10.018], [-1.491, 6.508, -9.581], [1.528, 6.506, -9.548], [-0.004, 0.351, -9.574], [-4.589, 6.562, -9.542], [-1.484, 4.649, -8.899], [-3.024, 10.771, -8.827], [-4.564, 4.731, -8.802], [1.486, 4.671, -8.82], [0.014, 6.737, -8.21], [-6.101, 6.747, -8.178], [3.036, 6.74, -8.179], [-3.016, 6.739, -8.125], [-0.001, 4.838, -7.408], [3.044, 4.856, -7.381], [-3.039, 4.882, -7.389], [-1.528, 10.992, -7.378], [-3.045, 2.928, -7.288], [-1.508, 9.059, -7.203], [-4.556, 9.057, -7.191], [0.003, 2.908, -7.258], [0.006, 8.065, -6.828], [-3.031, 8.071, -6.802], [-1.525, 1.947, -6.832], [-6.077, 8.066, -6.814], [-3.04, 11.359, -6.272], [-4.561, 5.215, -6.27], [1.512, 5.203, -6.284], [-1.512, 5.181, -6.293], [0.002, 7.614, -5.077], [-1.522, 1.503, -5.075], [-3.035, 7.61, -5.054], [-6.082, 7.614, -5.063], [-3.038, 10.878, -4.484], [-4.557, 4.751, -4.484], [1.519, 4.751, -4.484], [-1.519, 4.751, -4.484], [0.0, 3.757, -4.196], [-4.557, 9.885, -4.196], [-3.038, 3.757, -4.196], [-1.519, 9.885, -4.196], [0.0, 1.848, -3.866], [-4.557, 7.976, -3.866], [1.519, 7.976, -3.866], [-1.519, 7.976, -3.866], [-3.038, 12.213, -3.178], [-4.557, 6.085, -3.178], [1.519, 6.085, -3.178], [-1.519, 6.085, -3.178], [0.0, 8.141, -2.462], [-1.519, 2.013, -2.462], [-3.038, 8.141, -2.462], [-6.076, 8.141, -2.462], [0.0, 6.251, -1.775], [3.038, 6.251, -1.775], [-3.038, 6.251, -1.775], [-6.076, 6.251, -1.775], [0.0, 4.341, -1.445], [3.038, 4.341, -1.445], [-3.038, 4.341, -1.445], [-1.519, 10.469, -1.445], [0.0, 9.476, -1.156], [-1.519, 3.348, -1.156], [-3.038, 9.476, -1.156], [1.519, 3.348, -1.156], [0.0, 0.476, -0.616], [-4.557, 6.604, -0.616], [1.519, 6.604, -0.616], [-1.519, 6.604, -0.616], [0.0, 9.008, 0.616], [-1.519, 2.88, 0.616], [-3.038, 9.008, 0.616], [1.519, 2.88, 0.616], [0.0, 0.008, 1.156], [-4.557, 6.136, 1.156], [1.519, 6.136, 1.156], [-1.519, 6.136, 1.156], [0.0, 5.143, 1.445], [3.038, 5.143, 1.445], [-3.038, 5.143, 1.445], [-6.076, 5.143, 1.445], [0.0, 3.233, 1.775], [-4.557, 9.361, 1.775], [-3.038, 3.233, 1.775], [-1.519, 9.361, 1.775], [0.0, 1.343, 2.462], [-4.557, 7.471, 2.462], [1.519, 7.471, 2.462], [-1.519, 7.471, 2.462], [0.0, 9.527, 3.178], [-1.519, 3.399, 3.178], [-3.038, 9.527, 3.178], [1.519, 3.399, 3.178], [0.0, 7.636, 3.866], [-1.519, 1.509, 3.866], [-3.038, 7.636, 3.866], [-6.076, 7.636, 3.866], [0.0, 5.727, 4.196], [3.038, 5.727, 4.196], [-3.038, 5.727, 4.196], [-6.076, 5.727, 4.196], [-4.557, 4.734, 4.484], [-1.519, 4.734, 4.484], [-3.038, 10.861, 4.484], [1.519, 4.734, 4.484], [-0.006, 1.866, 5.077], [-4.553, 8.008, 5.07], [1.522, 8.0, 5.066], [-1.518, 7.997, 5.067], [-4.55, 4.276, 6.284], [-1.532, 4.267, 6.282], [-3.04, 10.425, 6.293], [1.521, 4.26, 6.281], [-1.515, 7.514, 6.806], [1.522, 7.529, 6.808], [-4.552, 7.574, 6.826], [-0.007, 1.416, 6.832], [0.008, 6.522, 7.185], [-6.066, 6.583, 7.216], [-3.046, 6.574, 7.25], [3.032, 6.554, 7.264], [-3.037, 4.646, 7.395], [-1.514, 10.789, 7.375], [-0.012, 4.591, 7.377], [3.04, 4.62, 7.398], [-3.047, 2.736, 8.172], [-1.536, 8.879, 8.132], [-4.531, 8.888, 8.198], [-0.039, 2.747, 8.186], [-4.545, 4.776, 8.813], [1.537, 4.738, 8.826], [-1.594, 4.822, 8.881], [-3.024, 11.011, 8.883], [0.003, 9.005, 9.468], [-2.968, 9.154, 9.508], [1.513, 2.953, 9.619], [-1.553, 3.002, 9.57], [-0.048, 7.128, 9.848], [-6.117, 7.212, 9.935], [1.436, 6.107, 9.985], [-1.576, 6.159, 10.14], [-4.676, 6.087, 10.044], [4.501, 6.225, 10.15], [-3.129, 7.184, 10.1], [2.924, 7.227, 10.119], [-4.375, 9.382, 10.827], [-3.106, 3.155, 10.913], [-1.423, 9.393, 10.753], [-0.05, 3.305, 10.796], [1.523, 5.577, 11.796], [-1.519, 5.732, 11.913], [-4.727, 5.842, 11.928], [-3.203, 12.034, 11.974], [-0.16, 9.827, 12.294], [-0.157, 4.425, 12.489], [-4.475, 10.575, 12.554], [2.141, 7.662, 12.302], [-3.725, 7.711, 12.138], [0.416, 8.017, 13.112], [-5.432, 8.392, 12.958], [-6.366, 6.656, 13.296], [-1.35, 7.006, 13.459], [-2.299, 9.139, 14.276], [-2.276, 3.834, 14.568], [1.868, 5.25, 14.895], [-5.022, 4.586, 15.12], [-1.266, 1.233, 14.844], [-4.684, 8.928, 14.973], [-0.607, 5.528, 15.279], [-3.108, 11.158, 15.892], [0.278, 3.136, 15.898], [0.465, 8.011, 15.325], [-3.117, 6.545, 15.586], [1.297, 5.605, 17.222], [-2.265, 3.608, 17.115], [-1.909, 8.771, 17.096], [-5.779, 6.957, 16.492], [-4.691, 4.627, 18.014], [-4.84, 9.438, 17.75], [-1.201, 1.118, 17.753], [-1.207, 6.031, 17.992], [-2.826, 10.989, 18.795], [-0.078, 3.57, 18.852], [0.653, 8.013, 18.405], [-3.594, 7.16, 18.24], [-2.636, 3.418, 20.514], [-1.648, 8.606, 20.345], [-6.091, 7.278, 19.508], [1.808, 5.438, 20.001]]}, "structure_relaxed_in_r2scan": {"lattice_angstrom": [[4.557, 6.128, 0.0], [-7.596, 6.128, 0.0], [1.731, -3.653, 35.666]], "species": ["Zn", "Zn", "Zn", "Zn", "Zn", "Zn", "Zn", "Zn", "O", "O", "Sc", "Sc", "Sc", "Sc", "Sc", "Sc", "O", "O", "O", "O", "O", "O", "O", "O", "Ga", "O", "Ga", "Ga", "O", "O", "O", "Ga", "Ga", "Ga", "Ga", "Ga", "O", "O", "O", "O", "O", "O", "O", "O", "Ga", "Ga", "Ga", "Ga", "O", "O", "O", "O", "Ga", "Ga", "Ga", "Ga", "O", "O", "O", "O", "O", "O", "O", "O", "Ga", "Ga", "Ga", "Ga", "O", "O", "O", "O", "Ga", "Ga", "Ga", "Ga", "O", "O", "O", "O", "O", "O", "O", "O", "Ga", "Ga", "Ga", "Ga", "O", "O", "O", "O", "Ga", "Ga", "Ga", "Ga", "O", "O", "O", "O", "O", "O", "O", "O", "Ga", "Ga", "Ga", "Ga", "O", "O", "O", "O", "Ga", "Ga", "Ga", "Ga", "O", "O", "O", "O", "O", "O", "O", "O", "Ga", "Ga", "Ga", "Ga", "O", "O", "O", "O", "Ga", "Ga", "Ga", "Ga", "O", "O", "O", "O", "O", "O", "O", "O", "Ga", "Ga", "Ga", "Ga", "O", "O", "O", "O", "Ga", "Ga", "Ga", "Ga", "O", "O", "O", "O", "O", "O", "O", "O", "Ga", "Ga", "Ga", "Ga", "O", "O", "Ga", "Ga", "Ga", "Ga", "O", "O", "O", "O", "O", "O", "O", "O", "O", "O", "Sc", "Sc", "Sc", "Sc", "Sc", "O", "O", "Sc", "Zn", "Zn", "Zn", "Zn", "Zn", "Zn", "Zn", "Zn", "Sc", "Sc", "Sc", "Sc", "Zn", "Zn", "Zn", "Zn", "Sc", "Sc", "Sc", "Sc", "Zn", "Zn", "Zn", "Zn", "Sc", "Sc", "Sc", "Sc"], "cartesian_positions_angstrom": [[-2.74, 9.545, -15.151], [-2.722, 4.841, -15.145], [0.472, 2.57, -14.969], [1.369, 6.602, -14.594], [2.352, 4.053, -15.179], [-1.912, 2.619, -14.262], [-1.24, 6.718, -14.383], [-2.419, 8.316, -13.138], [-7.51, 6.076, -13.297], [-4.838, 6.471, -13.218], [-1.422, 10.879, -12.873], [0.001, 4.613, -12.896], [3.125, 5.055, -12.437], [-6.361, 7.649, -12.549], [-3.08, 5.43, -12.437], [0.394, 7.882, -12.256], [-4.451, 3.871, -11.774], [-2.963, 9.914, -11.802], [1.551, 3.668, -11.877], [-1.582, 4.16, -11.798], [0.08, 6.304, -10.878], [-6.098, 6.3, -10.805], [3.025, 6.088, -10.719], [-3.058, 6.295, -10.646], [-3.003, 9.384, -10.047], [1.508, 8.419, -10.129], [-1.524, 3.346, -10.178], [0.022, 9.536, -9.975], [-1.438, 8.436, -9.917], [-0.026, 2.278, -10.097], [-4.57, 8.466, -9.862], [1.501, 3.322, -10.046], [-1.472, 6.516, -9.613], [1.533, 6.508, -9.577], [-0.003, 0.362, -9.599], [-4.595, 6.578, -9.558], [-1.499, 4.666, -8.862], [-3.016, 10.777, -8.814], [-4.565, 4.738, -8.772], [1.49, 4.666, -8.816], [0.016, 6.734, -8.173], [-6.098, 6.75, -8.145], [3.029, 6.736, -8.164], [-3.018, 6.748, -8.099], [-0.003, 4.853, -7.419], [3.041, 4.864, -7.401], [-3.031, 4.904, -7.397], [-1.528, 11.008, -7.382], [-3.047, 2.943, -7.221], [-1.513, 9.08, -7.131], [-4.557, 9.077, -7.113], [-0.002, 2.925, -7.188], [0.0, 8.066, -6.83], [-3.032, 8.077, -6.803], [-1.529, 1.947, -6.838], [-6.077, 8.073, -6.813], [-3.046, 11.361, -6.256], [-4.558, 5.224, -6.251], [1.514, 5.209, -6.268], [-1.507, 5.196, -6.267], [0.004, 7.63, -5.049], [-1.523, 1.516, -5.054], [-3.036, 7.624, -5.029], [-6.08, 7.628, -5.038], [-3.038, 10.878, -4.484], [-4.557, 4.751, -4.484], [1.519, 4.751, -4.484], [-1.519, 4.751, -4.484], [0.0, 3.757, -4.196], [-4.557, 9.885, -4.196], [-3.038, 3.757, -4.196], [-1.519, 9.885, -4.196], [0.0, 1.848, -3.866], [-4.557, 7.976, -3.866], [1.519, 7.976, -3.866], [-1.519, 7.976, -3.866], [-3.038, 12.213, -3.178], [-4.557, 6.085, -3.178], [1.519, 6.085, -3.178], [-1.519, 6.085, -3.178], [0.0, 8.141, -2.462], [-1.519, 2.013, -2.462], [-3.038, 8.141, -2.462], [-6.076, 8.141, -2.462], [0.0, 6.251, -1.775], [3.038, 6.251, -1.775], [-3.038, 6.251, -1.775], [-6.076, 6.251, -1.775], [0.0, 4.341, -1.445], [3.038, 4.341, -1.445], [-3.038, 4.341, -1.445], [-1.519, 10.469, -1.445], [0.0, 9.476, -1.156], [-1.519, 3.348, -1.156], [-3.038, 9.476, -1.156], [1.519, 3.348, -1.156], [0.0, 0.476, -0.616], [-4.557, 6.604, -0.616], [1.519, 6.604, -0.616], [-1.519, 6.604, -0.616], [0.0, 9.008, 0.616], [-1.519, 2.88, 0.616], [-3.038, 9.008, 0.616], [1.519, 2.88, 0.616], [0.0, 0.008, 1.156], [-4.557, 6.136, 1.156], [1.519, 6.136, 1.156], [-1.519, 6.136, 1.156], [0.0, 5.143, 1.445], [3.038, 5.143, 1.445], [-3.038, 5.143, 1.445], [-6.076, 5.143, 1.445], [0.0, 3.233, 1.775], [-4.557, 9.361, 1.775], [-3.038, 3.233, 1.775], [-1.519, 9.361, 1.775], [0.0, 1.343, 2.462], [-4.557, 7.471, 2.462], [1.519, 7.471, 2.462], [-1.519, 7.471, 2.462], [0.0, 9.527, 3.178], [-1.519, 3.399, 3.178], [-3.038, 9.527, 3.178], [1.519, 3.399, 3.178], [0.0, 7.636, 3.866], [-1.519, 1.509, 3.866], [-3.038, 7.636, 3.866], [-6.076, 7.636, 3.866], [0.0, 5.727, 4.196], [3.038, 5.727, 4.196], [-3.038, 5.727, 4.196], [-6.076, 5.727, 4.196], [-4.557, 4.734, 4.484], [-1.519, 4.734, 4.484], [-3.038, 10.861, 4.484], [1.519, 4.734, 4.484], [-0.005, 1.854, 5.047], [-4.551, 7.99, 5.045], [1.522, 7.987, 5.042], [-1.517, 7.984, 5.04], [-4.548, 4.283, 6.268], [-1.528, 4.281, 6.27], [-3.03, 10.417, 6.272], [1.532, 4.255, 6.263], [-1.509, 7.527, 6.812], [1.525, 7.534, 6.812], [-4.546, 7.574, 6.832], [-0.003, 1.42, 6.83], [0.011, 6.519, 7.128], [-6.063, 6.567, 7.137], [-3.035, 6.569, 7.2], [3.036, 6.545, 7.199], [-3.033, 4.644, 7.412], [-1.509, 10.78, 7.393], [0.001, 4.586, 7.391], [3.052, 4.61, 7.408], [-3.036, 2.743, 8.151], [-1.525, 8.882, 8.122], [-4.505, 8.888, 8.183], [-0.037, 2.75, 8.157], [-4.527, 4.795, 8.81], [1.538, 4.739, 8.811], [-1.571, 4.825, 8.868], [-3.018, 11.008, 8.863], [0.039, 9.009, 9.488], [-2.942, 9.149, 9.55], [1.556, 2.951, 9.649], [-1.531, 3.006, 9.593], [-0.034, 7.126, 9.824], [-6.08, 7.201, 9.879], [1.449, 6.097, 9.991], [-1.552, 6.151, 10.171], [-4.643, 6.075, 10.09], [4.527, 6.246, 10.126], [-3.102, 7.181, 10.16], [2.937, 7.217, 10.06], [-4.38, 9.404, 10.816], [-3.084, 3.125, 10.892], [-1.386, 9.435, 10.701], [-0.016, 3.272, 10.772], [1.566, 5.571, 11.779], [-1.349, 5.624, 11.884], [-4.766, 5.832, 11.95], [-3.182, 12.076, 11.934], [-0.224, 9.821, 12.359], [-0.021, 4.326, 12.537], [-4.399, 10.61, 12.589], [2.134, 7.639, 12.296], [-3.85, 7.756, 12.215], [0.428, 8.013, 13.127], [-5.618, 8.489, 12.93], [-6.407, 6.686, 13.333], [-1.369, 6.972, 13.387], [-2.371, 9.139, 14.159], [-2.235, 3.783, 14.6], [1.872, 5.214, 14.917], [-5.077, 4.512, 15.161], [-1.273, 1.173, 14.824], [-4.716, 8.862, 14.97], [-0.578, 5.509, 15.222], [-3.114, 11.159, 15.935], [0.234, 3.106, 15.913], [0.463, 7.996, 15.305], [-3.156, 6.454, 15.487], [1.291, 5.559, 17.248], [-2.346, 3.668, 17.16], [-1.944, 8.73, 17.042], [-5.782, 6.962, 16.495], [-4.79, 4.604, 18.054], [-4.81, 9.415, 17.787], [-1.309, 1.179, 17.767], [-1.208, 6.078, 17.89], [-2.909, 11.074, 18.86], [-0.098, 3.613, 18.749], [0.593, 8.05, 18.406], [-3.613, 7.062, 18.092], [-2.629, 3.442, 20.503], [-1.712, 8.678, 20.31], [-6.143, 7.326, 19.409], [1.713, 5.466, 20.036]]}}, {"contact_face": "(111)", "contact_strains_percent": [4.0, -6.8], "area_angstrom2": 74.5, "formula": "Ga64O108Sc26Zn24", "electron_barrier_eV": -0.04, "hole_barrier_eV": 4.23, "interface_energy_J_per_m2": -4.19, "rough_electron_barriers_at_the_semiconductors_upper_and_lower_faces_from_the_field_in_its_middle_eV": [0.01, -0.1], "k_mesh": [4, 4, 1], "largest_force_eV_per_angstrom": 0.075, "relaxation_settled": true, "thickest_mixed_layer_angstrom": 1.8, "contact_atoms": 50, "contact_atoms_over_3.6_angstrom_from_the_semiconductors": 22, "structure_from_the_learned_potential": {"lattice_angstrom": [[4.557, 6.128, 0.0], [-7.596, 6.128, 0.0], [-1.223, -3.648, 36.547]], "species": ["Zn", "Zn", "Zn", "Sc", "Zn", "Zn", "Zn", "Sc", "Zn", "Zn", "O", "O", "Sc", "Sc", "Sc", "Sc", "Sc", "Sc", "O", "O", "O", "O", "O", "O", "O", "O", "Ga", "O", "Ga", "Ga", "O", "Ga", "O", "O", "Ga", "Ga", "Ga", "Ga", "O", "O", "O", "O", "O", "O", "O", "O", "Ga", "Ga", "Ga", "Ga", "O", "O", "O", "O", "Ga", "Ga", "Ga", "Ga", "O", "O", "O", "O", "O", "O", "O", "O", "Ga", "Ga", "Ga", "Ga", "O", "O", "O", "O", "Ga", "Ga", "Ga", "Ga", "O", "O", "O", "O", "O", "O", "O", "O", "Ga", "Ga", "Ga", "Ga", "O", "O", "O", "O", "Ga", "Ga", "Ga", "Ga", "O", "O", "O", "O", "O", "O", "O", "O", "Ga", "Ga", "Ga", "Ga", "O", "O", "O", "O", "Ga", "Ga", "Ga", "Ga", "O", "O", "O", "O", "O", "O", "O", "O", "Ga", "Ga", "Ga", "Ga", "O", "O", "O", "O", "Ga", "Ga", "Ga", "Ga", "O", "O", "O", "O", "O", "O", "O", "O", "Ga", "Ga", "Ga", "Ga", "O", "O", "O", "O", "Ga", "Ga", "Ga", "Ga", "O", "O", "O", "O", "O", "O", "O", "O", "Ga", "Ga", "Ga", "Ga", "O", "O", "Ga", "Ga", "Ga", "Ga", "O", "O", "O", "O", "O", "O", "O", "O", "O", "O", "Sc", "Sc", "Sc", "Sc", "Sc", "Sc", "O", "O", "Zn", "Zn", "Zn", "Zn", "Zn", "Zn", "Zn", "Zn", "Sc", "Sc", "Sc", "Sc", "Zn", "Zn", "Zn", "Zn", "Sc", "Sc", "Sc", "Sc", "Zn", "Zn", "Zn", "Zn", "Sc", "Sc", "Sc", "Sc"], "cartesian_positions_angstrom": [[-1.41, 1.142, -15.454], [-4.544, 8.958, -15.566], [1.536, 5.278, -15.178], [-1.012, 9.766, -15.079], [-2.533, 3.415, -15.313], [-1.064, 5.715, -15.16], [-2.68, 7.576, -14.55], [-6.173, 6.811, -14.837], [3.823, 5.104, -14.24], [0.845, 7.563, -14.053], [-4.912, 5.288, -13.966], [-6.392, 7.422, -12.863], [-4.676, 8.835, -12.745], [-3.09, 4.926, -12.803], [-0.819, 1.517, -12.515], [0.275, 5.097, -12.499], [-6.249, 5.173, -12.3], [-1.367, 7.883, -12.13], [-1.341, 3.716, -12.036], [-2.85, 9.554, -11.854], [-4.644, 3.818, -11.823], [1.687, 3.951, -11.771], [-2.638, 6.29, -11.254], [3.163, 6.462, -10.907], [0.038, 6.314, -10.883], [-6.046, 6.029, -10.536], [-1.465, 3.357, -10.183], [-4.548, 8.339, -10.094], [1.56, 3.326, -10.041], [0.08, 9.5, -10.041], [0.051, 2.31, -10.033], [-3.018, 9.392, -10.002], [-1.434, 8.403, -9.941], [1.582, 8.486, -9.938], [1.602, 6.577, -9.692], [-1.473, 6.475, -9.578], [-0.018, 0.407, -9.521], [-4.657, 6.559, -9.373], [-1.507, 4.675, -8.909], [1.563, 4.738, -8.896], [-3.081, 10.773, -8.824], [-4.484, 4.695, -8.793], [-3.033, 6.761, -8.263], [0.013, 6.727, -8.198], [3.061, 6.749, -8.183], [-6.109, 6.738, -8.072], [0.016, 4.889, -7.42], [3.034, 4.865, -7.417], [-3.031, 4.825, -7.39], [-1.53, 10.972, -7.34], [-4.563, 9.036, -7.278], [0.003, 2.96, -7.241], [-1.513, 9.046, -7.225], [-3.04, 2.917, -7.189], [0.004, 8.039, -6.829], [-3.038, 8.069, -6.831], [-1.508, 1.951, -6.83], [-6.09, 8.117, -6.776], [-3.057, 11.317, -6.275], [-4.547, 5.222, -6.275], [1.528, 5.193, -6.291], [-1.519, 5.217, -6.302], [-0.004, 7.603, -5.07], [-1.511, 1.491, -5.078], [-3.042, 7.615, -5.083], [-6.078, 7.615, -5.053], [-3.038, 10.878, -4.484], [-4.557, 4.751, -4.484], [1.519, 4.751, -4.484], [-1.519, 4.751, -4.484], [0.0, 3.757, -4.196], [-4.557, 9.885, -4.196], [-3.038, 3.757, -4.196], [-1.519, 9.885, -4.196], [0.0, 1.848, -3.866], [-4.557, 7.976, -3.866], [1.519, 7.976, -3.866], [-1.519, 7.976, -3.866], [-3.038, 12.213, -3.178], [-4.557, 6.085, -3.178], [1.519, 6.085, -3.178], [-1.519, 6.085, -3.178], [0.0, 8.141, -2.462], [-1.519, 2.013, -2.462], [-3.038, 8.141, -2.462], [-6.076, 8.141, -2.462], [0.0, 6.251, -1.775], [3.038, 6.251, -1.775], [-3.038, 6.251, -1.775], [-6.076, 6.251, -1.775], [0.0, 4.341, -1.445], [3.038, 4.341, -1.445], [-3.038, 4.341, -1.445], [-1.519, 10.469, -1.445], [0.0, 9.476, -1.156], [-1.519, 3.348, -1.156], [-3.038, 9.476, -1.156], [1.519, 3.348, -1.156], [0.0, 0.476, -0.616], [-4.557, 6.604, -0.616], [1.519, 6.604, -0.616], [-1.519, 6.604, -0.616], [0.0, 9.008, 0.616], [-1.519, 2.88, 0.616], [-3.038, 9.008, 0.616], [1.519, 2.88, 0.616], [0.0, 0.008, 1.156], [-4.557, 6.136, 1.156], [1.519, 6.136, 1.156], [-1.519, 6.136, 1.156], [0.0, 5.143, 1.445], [3.038, 5.143, 1.445], [-3.038, 5.143, 1.445], [-6.076, 5.143, 1.445], [0.0, 3.233, 1.775], [-4.557, 9.361, 1.775], [-3.038, 3.233, 1.775], [-1.519, 9.361, 1.775], [0.0, 1.343, 2.462], [-4.557, 7.471, 2.462], [1.519, 7.471, 2.462], [-1.519, 7.471, 2.462], [0.0, 9.527, 3.178], [-1.519, 3.399, 3.178], [-3.038, 9.527, 3.178], [1.519, 3.399, 3.178], [0.0, 7.636, 3.866], [-1.519, 1.509, 3.866], [-3.038, 7.636, 3.866], [-6.076, 7.636, 3.866], [0.0, 5.727, 4.196], [3.038, 5.727, 4.196], [-3.038, 5.727, 4.196], [-6.076, 5.727, 4.196], [-4.557, 4.734, 4.484], [-1.519, 4.734, 4.484], [-3.038, 10.861, 4.484], [1.519, 4.734, 4.484], [-0.001, 1.875, 5.058], [-4.554, 7.997, 5.056], [1.522, 7.989, 5.067], [-1.523, 7.996, 5.074], [-4.565, 4.275, 6.283], [-1.526, 4.275, 6.275], [-3.029, 10.414, 6.284], [1.522, 4.274, 6.275], [0.002, 1.418, 6.806], [-4.552, 7.543, 6.806], [1.522, 7.548, 6.825], [-1.521, 7.547, 6.831], [-6.075, 6.567, 7.199], [-0.002, 6.562, 7.209], [-3.04, 6.565, 7.259], [3.047, 6.571, 7.256], [0.001, 4.636, 7.373], [3.042, 4.631, 7.39], [-3.054, 4.618, 7.397], [-1.511, 10.772, 7.41], [-4.54, 8.873, 8.136], [-0.007, 2.742, 8.163], [-3.041, 2.742, 8.169], [-1.522, 8.87, 8.21], [-1.534, 4.804, 8.791], [1.542, 4.842, 8.814], [-3.017, 10.944, 8.841], [-4.576, 4.823, 8.861], [1.507, 2.967, 9.523], [-1.531, 2.976, 9.54], [-3.024, 9.081, 9.53], [-0.023, 9.1, 9.633], [-6.074, 7.202, 9.974], [-0.02, 7.165, 10.015], [0.012, 0.07, 10.015], [-1.492, 6.079, 10.054], [-4.549, 6.191, 10.103], [1.49, 6.136, 10.105], [3.026, 7.229, 10.162], [-2.981, 7.193, 10.183], [-4.56, 9.369, 10.66], [0.019, 3.438, 10.704], [-3.039, 3.272, 10.734], [-1.541, 9.307, 10.922], [-4.53, 5.423, 11.762], [-3.236, 11.788, 11.806], [1.621, 5.628, 11.907], [-1.54, 5.674, 11.914], [-2.011, 7.774, 12.366], [-4.552, 10.21, 12.412], [3.035, 7.191, 12.534], [-3.05, 4.243, 12.491], [-0.012, 4.308, 12.516], [-1.6, 10.912, 12.676], [-1.493, 3.005, 13.015], [-2.91, 9.368, 13.21], [-6.028, 7.923, 13.504], [-0.123, 8.751, 14.476], [-4.114, 6.666, 14.397], [3.532, 5.786, 14.933], [1.745, 3.887, 14.993], [-1.699, 6.602, 15.127], [-2.089, 2.477, 15.012], [-5.978, 5.334, 15.368], [0.507, 1.655, 16.006], [-2.998, 9.195, 15.332], [-3.444, 4.639, 16.17], [0.961, 6.437, 15.821], [-4.45, 7.247, 16.933], [-0.532, 8.719, 17.142], [-0.63, 4.263, 16.406], [3.499, 5.886, 17.408], [-2.26, 2.298, 17.88], [2.023, 3.698, 17.839], [-6.031, 5.116, 18.142], [-1.848, 6.438, 18.069], [0.381, 1.539, 18.748], [-2.875, 9.03, 18.437], [-3.485, 4.567, 19.305], [0.926, 6.147, 18.642], [-0.319, 8.3, 20.061], [-0.625, 3.996, 19.712], [3.442, 5.722, 20.128], [-4.596, 7.41, 19.691]]}, "structure_relaxed_in_r2scan": {"lattice_angstrom": [[4.557, 6.128, 0.0], [-7.596, 6.128, 0.0], [-1.192, -3.696, 36.816]], "species": ["Zn", "Zn", "Zn", "Sc", "Zn", "Zn", "Zn", "Sc", "Zn", "Zn", "O", "O", "Sc", "Sc", "Sc", "Sc", "Sc", "Sc", "O", "O", "O", "O", "O", "O", "O", "O", "Ga", "O", "Ga", "Ga", "O", "Ga", "O", "O", "Ga", "Ga", "Ga", "Ga", "O", "O", "O", "O", "O", "O", "O", "O", "Ga", "Ga", "Ga", "Ga", "O", "O", "O", "O", "Ga", "Ga", "Ga", "Ga", "O", "O", "O", "O", "O", "O", "O", "O", "Ga", "Ga", "Ga", "Ga", "O", "O", "O", "O", "Ga", "Ga", "Ga", "Ga", "O", "O", "O", "O", "O", "O", "O", "O", "Ga", "Ga", "Ga", "Ga", "O", "O", "O", "O", "Ga", "Ga", "Ga", "Ga", "O", "O", "O", "O", "O", "O", "O", "O", "Ga", "Ga", "Ga", "Ga", "O", "O", "O", "O", "Ga", "Ga", "Ga", "Ga", "O", "O", "O", "O", "O", "O", "O", "O", "Ga", "Ga", "Ga", "Ga", "O", "O", "O", "O", "Ga", "Ga", "Ga", "Ga", "O", "O", "O", "O", "O", "O", "O", "O", "Ga", "Ga", "Ga", "Ga", "O", "O", "O", "O", "Ga", "Ga", "Ga", "Ga", "O", "O", "O", "O", "O", "O", "O", "O", "Ga", "Ga", "Ga", "Ga", "O", "O", "Ga", "Ga", "Ga", "Ga", "O", "O", "O", "O", "O", "O", "O", "O", "O", "O", "Sc", "Sc", "Sc", "Sc", "Sc", "Sc", "O", "O", "Zn", "Zn", "Zn", "Zn", "Zn", "Zn", "Zn", "Zn", "Sc", "Sc", "Sc", "Sc", "Zn", "Zn", "Zn", "Zn", "Sc", "Sc", "Sc", "Sc", "Zn", "Zn", "Zn", "Zn", "Sc", "Sc", "Sc", "Sc"], "cartesian_positions_angstrom": [[-1.274, 1.125, -15.806], [-3.841, 8.675, -15.524], [1.64, 5.352, -15.277], [-0.906, 9.855, -15.114], [-2.351, 3.446, -15.297], [-0.837, 5.518, -16.013], [-1.887, 7.155, -14.421], [-6.036, 6.865, -14.774], [3.971, 4.987, -14.487], [0.779, 7.596, -14.143], [-4.96, 5.31, -13.844], [-6.847, 7.152, -12.99], [-4.508, 9.351, -12.872], [-3.182, 5.077, -12.631], [-1.255, 0.918, -12.837], [0.091, 5.113, -12.705], [-6.355, 5.2, -12.3], [-1.045, 8.035, -12.043], [-1.525, 4.016, -11.947], [-2.812, 9.556, -11.774], [-4.672, 3.851, -11.686], [1.517, 3.96, -11.85], [-3.061, 6.209, -10.792], [3.076, 6.394, -10.849], [-0.106, 6.353, -10.889], [-6.104, 6.085, -10.546], [-1.522, 3.358, -10.229], [-4.603, 8.43, -9.966], [1.485, 3.341, -10.13], [0.051, 9.513, -9.911], [-0.021, 2.357, -9.922], [-3.039, 9.38, -9.946], [-1.46, 8.403, -9.847], [1.537, 8.471, -9.896], [1.513, 6.553, -9.726], [-1.556, 6.457, -9.532], [-0.04, 0.463, -9.534], [-4.558, 6.541, -9.566], [-1.528, 4.645, -8.852], [1.507, 4.734, -8.904], [-3.082, 10.792, -8.79], [-4.538, 4.719, -8.706], [-3.037, 6.76, -8.136], [-0.014, 6.726, -8.162], [3.045, 6.746, -8.146], [-6.098, 6.758, -8.08], [0.005, 4.871, -7.443], [3.028, 4.892, -7.423], [-3.042, 4.869, -7.367], [-1.529, 11.04, -7.363], [-4.563, 9.085, -7.151], [-0.004, 2.964, -7.13], [-1.517, 9.089, -7.126], [-3.056, 2.941, -7.114], [-0.011, 8.047, -6.825], [-3.042, 8.095, -6.807], [-1.522, 1.955, -6.833], [-6.083, 8.098, -6.8], [-3.056, 11.353, -6.246], [-4.556, 5.256, -6.228], [1.514, 5.207, -6.274], [-1.514, 5.218, -6.266], [-0.004, 7.619, -5.038], [-1.52, 1.508, -5.045], [-3.039, 7.633, -5.036], [-6.076, 7.638, -5.027], [-3.038, 10.878, -4.484], [-4.557, 4.751, -4.484], [1.519, 4.751, -4.484], [-1.519, 4.751, -4.484], [0.0, 3.757, -4.196], [-4.557, 9.885, -4.196], [-3.038, 3.757, -4.196], [-1.519, 9.885, -4.196], [0.0, 1.848, -3.866], [-4.557, 7.976, -3.866], [1.519, 7.976, -3.866], [-1.519, 7.976, -3.866], [-3.038, 12.213, -3.178], [-4.557, 6.085, -3.178], [1.519, 6.085, -3.178], [-1.519, 6.085, -3.178], [0.0, 8.141, -2.462], [-1.519, 2.013, -2.462], [-3.038, 8.141, -2.462], [-6.076, 8.141, -2.462], [0.0, 6.251, -1.775], [3.038, 6.251, -1.775], [-3.038, 6.251, -1.775], [-6.076, 6.251, -1.775], [0.0, 4.341, -1.445], [3.038, 4.341, -1.445], [-3.038, 4.341, -1.445], [-1.519, 10.469, -1.445], [0.0, 9.476, -1.156], [-1.519, 3.348, -1.156], [-3.038, 9.476, -1.156], [1.519, 3.348, -1.156], [0.0, 0.476, -0.616], [-4.557, 6.604, -0.616], [1.519, 6.604, -0.616], [-1.519, 6.604, -0.616], [0.0, 9.008, 0.616], [-1.519, 2.88, 0.616], [-3.038, 9.008, 0.616], [1.519, 2.88, 0.616], [0.0, 0.008, 1.156], [-4.557, 6.136, 1.156], [1.519, 6.136, 1.156], [-1.519, 6.136, 1.156], [0.0, 5.143, 1.445], [3.038, 5.143, 1.445], [-3.038, 5.143, 1.445], [-6.076, 5.143, 1.445], [0.0, 3.233, 1.775], [-4.557, 9.361, 1.775], [-3.038, 3.233, 1.775], [-1.519, 9.361, 1.775], [0.0, 1.343, 2.462], [-4.557, 7.471, 2.462], [1.519, 7.471, 2.462], [-1.519, 7.471, 2.462], [0.0, 9.527, 3.178], [-1.519, 3.399, 3.178], [-3.038, 9.527, 3.178], [1.519, 3.399, 3.178], [0.0, 7.636, 3.866], [-1.519, 1.509, 3.866], [-3.038, 7.636, 3.866], [-6.076, 7.636, 3.866], [0.0, 5.727, 4.196], [3.038, 5.727, 4.196], [-3.038, 5.727, 4.196], [-6.076, 5.727, 4.196], [-4.557, 4.734, 4.484], [-1.519, 4.734, 4.484], [-3.038, 10.861, 4.484], [1.519, 4.734, 4.484], [-0.004, 1.855, 5.033], [-4.56, 7.983, 5.027], [1.522, 7.972, 5.037], [-1.523, 7.981, 5.031], [-4.573, 4.246, 6.251], [-1.532, 4.255, 6.252], [-3.048, 10.398, 6.254], [1.509, 4.264, 6.252], [-0.006, 1.41, 6.81], [-4.571, 7.518, 6.801], [1.513, 7.53, 6.82], [-1.536, 7.513, 6.805], [-6.093, 6.526, 7.106], [-0.009, 6.53, 7.106], [-3.058, 6.515, 7.114], [3.038, 6.546, 7.184], [-0.014, 4.615, 7.396], [3.029, 4.598, 7.404], [-3.068, 4.592, 7.408], [-1.53, 10.726, 7.411], [-4.567, 8.855, 8.094], [-0.022, 2.74, 8.132], [-3.049, 2.727, 8.131], [-1.556, 8.836, 8.122], [-1.554, 4.814, 8.779], [1.533, 4.818, 8.791], [-3.046, 10.907, 8.815], [-4.634, 4.772, 8.815], [1.476, 2.947, 9.556], [-1.561, 2.984, 9.561], [-3.06, 8.993, 9.526], [-0.062, 9.043, 9.618], [-6.128, 7.172, 9.878], [-0.015, 7.105, 9.908], [-0.03, 0.031, 10.014], [-1.554, 6.116, 10.075], [-4.641, 6.121, 10.11], [1.491, 6.106, 10.116], [3.004, 7.227, 10.124], [-3.106, 7.085, 9.935], [-4.576, 9.347, 10.647], [-0.024, 3.444, 10.679], [-3.088, 3.314, 10.689], [-1.591, 9.085, 10.788], [-4.711, 5.346, 11.745], [-3.23, 11.79, 11.783], [1.628, 5.575, 11.881], [-1.602, 5.734, 11.911], [-1.831, 7.937, 12.545], [-4.486, 10.212, 12.418], [3.116, 7.214, 12.584], [-3.148, 4.276, 12.474], [-0.05, 4.341, 12.527], [-1.658, 11.39, 13.064], [-1.577, 3.05, 13.008], [-2.742, 9.578, 13.304], [-6.045, 8.114, 13.437], [-0.05, 8.834, 14.59], [-4.209, 6.795, 14.54], [3.486, 5.923, 15.023], [1.713, 4.065, 14.958], [-1.697, 6.787, 15.295], [-1.952, 2.513, 15.036], [-5.937, 5.229, 15.812], [0.715, 1.667, 15.985], [-3.124, 9.3, 15.345], [-3.342, 4.715, 16.226], [0.95, 6.525, 16.054], [-4.275, 7.258, 17.132], [-0.577, 8.839, 17.118], [-0.574, 4.313, 16.301], [3.908, 5.768, 17.472], [-2.014, 2.306, 17.849], [2.071, 3.788, 17.803], [-5.662, 5.12, 18.525], [-1.674, 6.492, 18.218], [0.591, 1.548, 18.839], [-2.842, 9.23, 18.362], [-3.124, 4.512, 19.53], [1.25, 6.255, 18.962], [-0.201, 8.439, 20.074], [-0.406, 4.055, 19.828], [3.808, 5.535, 20.22], [-4.304, 7.488, 19.813]]}}, {"contact_face": "(210)", "contact_strains_percent": [3.2, -3.0], "area_angstrom2": 74.5, "formula": "Ga64O107Sc26Zn24", "electron_barrier_eV": -0.04, "hole_barrier_eV": 4.22, "interface_energy_J_per_m2": -3.75, "rough_electron_barriers_at_the_semiconductors_upper_and_lower_faces_from_the_field_in_its_middle_eV": [0.09, -0.16], "k_mesh": [4, 4, 1], "largest_force_eV_per_angstrom": 0.065, "relaxation_settled": true, "thickest_mixed_layer_angstrom": 1.0, "contact_atoms": 50, "contact_atoms_over_3.6_angstrom_from_the_semiconductors": 24, "structure_from_the_learned_potential": {"lattice_angstrom": [[4.557, 6.128, 0.0], [-7.596, 6.128, 0.0], [1.368, 2.623, 37.036]], "species": ["Zn", "Sc", "Zn", "Sc", "Zn", "Zn", "Zn", "Zn", "Sc", "O", "O", "Sc", "Sc", "Sc", "Sc", "Sc", "O", "O", "O", "O", "O", "O", "O", "O", "Ga", "O", "Ga", "O", "Ga", "O", "O", "Ga", "Ga", "Ga", "Ga", "Ga", "O", "O", "O", "O", "O", "O", "O", "O", "Ga", "Ga", "Ga", "Ga", "O", "O", "O", "O", "Ga", "Ga", "Ga", "Ga", "O", "O", "O", "O", "O", "O", "O", "O", "Ga", "Ga", "Ga", "Ga", "O", "O", "O", "O", "Ga", "Ga", "Ga", "Ga", "O", "O", "O", "O", "O", "O", "O", "O", "Ga", "Ga", "Ga", "Ga", "O", "O", "O", "O", "Ga", "Ga", "Ga", "Ga", "O", "O", "O", "O", "O", "O", "O", "O", "Ga", "Ga", "Ga", "Ga", "O", "O", "O", "O", "Ga", "Ga", "Ga", "Ga", "O", "O", "O", "O", "O", "O", "O", "O", "Ga", "Ga", "Ga", "Ga", "O", "O", "O", "O", "Ga", "Ga", "Ga", "Ga", "O", "O", "O", "O", "O", "O", "O", "O", "Ga", "Ga", "Ga", "Ga", "O", "O", "O", "O", "Ga", "Ga", "Ga", "Ga", "O", "O", "O", "O", "O", "O", "O", "O", "Ga", "Ga", "Ga", "Ga", "O", "Ga", "O", "O", "O", "Ga", "Ga", "Ga", "O", "O", "O", "O", "O", "O", "O", "O", "Sc", "Sc", "Sc", "Sc", "Sc", "O", "Sc", "Zn", "Zn", "Zn", "Zn", "Zn", "Zn", "Sc", "Sc", "Sc", "Zn", "Zn", "Zn", "Sc", "Sc", "Sc", "Zn", "Zn", "Zn", "Sc", "Sc", "Sc", "Zn", "Zn", "Zn", "Sc", "Sc", "Sc", "Zn", "Zn", "Zn"], "cartesian_positions_angstrom": [[3.365, 4.835, -15.765], [-2.172, 8.845, -15.672], [0.993, 4.229, -15.082], [0.793, 6.937, -15.121], [-1.862, 6.195, -14.738], [0.712, 1.781, -14.516], [-4.706, 4.421, -14.726], [-4.378, 6.947, -14.372], [-4.584, 9.489, -13.194], [0.906, 7.252, -13.047], [-0.221, 0.822, -13.07], [-0.926, 8.413, -12.694], [-6.458, 5.594, -12.561], [0.17, 5.177, -12.435], [-3.102, 5.142, -12.376], [-1.79, 1.541, -12.19], [-2.85, 9.86, -12.103], [-1.503, 3.82, -11.927], [1.602, 3.898, -11.875], [-4.594, 3.916, -11.822], [2.979, 6.313, -10.737], [-0.051, 6.132, -10.699], [-3.015, 6.152, -10.719], [-6.088, 6.181, -10.713], [-3.003, 9.483, -10.245], [-1.464, 8.413, -10.197], [1.554, 3.288, -10.123], [1.587, 8.446, -10.097], [-1.469, 3.434, -10.047], [-0.013, 2.322, -10.027], [-4.5, 8.434, -10.045], [0.052, 9.474, -10.028], [-4.566, 6.551, -9.564], [-0.023, 0.407, -9.548], [1.507, 6.504, -9.505], [-1.525, 6.555, -9.509], [-3.046, 10.77, -8.922], [1.517, 4.632, -8.848], [-4.543, 4.685, -8.81], [-1.519, 4.701, -8.774], [0.017, 6.765, -8.164], [-3.029, 6.76, -8.168], [-6.087, 6.741, -8.166], [3.039, 6.717, -8.141], [3.035, 4.821, -7.423], [-1.521, 10.982, -7.419], [0.007, 4.84, -7.379], [-3.038, 4.872, -7.369], [-1.509, 9.047, -7.271], [-3.032, 2.928, -7.231], [-0.009, 2.914, -7.205], [-4.568, 9.038, -7.212], [-3.035, 8.089, -6.821], [-1.524, 1.928, -6.809], [-6.084, 8.059, -6.812], [0.006, 8.085, -6.806], [-3.039, 11.294, -6.302], [-4.565, 5.208, -6.277], [1.524, 5.199, -6.284], [-1.513, 5.226, -6.269], [0.0, 7.619, -5.062], [-1.523, 1.479, -5.057], [-3.035, 7.624, -5.069], [-6.08, 7.605, -5.059], [-3.038, 10.878, -4.484], [-4.557, 4.751, -4.484], [1.519, 4.751, -4.484], [-1.519, 4.751, -4.484], [0.0, 3.757, -4.196], [-4.557, 9.885, -4.196], [-3.038, 3.757, -4.196], [-1.519, 9.885, -4.196], [0.0, 1.848, -3.866], [-4.557, 7.976, -3.866], [1.519, 7.976, -3.866], [-1.519, 7.976, -3.866], [-3.038, 12.213, -3.178], [-4.557, 6.085, -3.178], [1.519, 6.085, -3.178], [-1.519, 6.085, -3.178], [0.0, 8.141, -2.462], [-1.519, 2.013, -2.462], [-3.038, 8.141, -2.462], [-6.076, 8.141, -2.462], [0.0, 6.251, -1.775], [3.038, 6.251, -1.775], [-3.038, 6.251, -1.775], [-6.076, 6.251, -1.775], [0.0, 4.341, -1.445], [3.038, 4.341, -1.445], [-3.038, 4.341, -1.445], [-1.519, 10.469, -1.445], [0.0, 9.476, -1.156], [-1.519, 3.348, -1.156], [-3.038, 9.476, -1.156], [1.519, 3.348, -1.156], [0.0, 0.476, -0.616], [-4.557, 6.604, -0.616], [1.519, 6.604, -0.616], [-1.519, 6.604, -0.616], [0.0, 9.008, 0.616], [-1.519, 2.88, 0.616], [-3.038, 9.008, 0.616], [1.519, 2.88, 0.616], [0.0, 0.008, 1.156], [-4.557, 6.136, 1.156], [1.519, 6.136, 1.156], [-1.519, 6.136, 1.156], [0.0, 5.143, 1.445], [3.038, 5.143, 1.445], [-3.038, 5.143, 1.445], [-6.076, 5.143, 1.445], [0.0, 3.233, 1.775], [-4.557, 9.361, 1.775], [-3.038, 3.233, 1.775], [-1.519, 9.361, 1.775], [0.0, 1.343, 2.462], [-4.557, 7.471, 2.462], [1.519, 7.471, 2.462], [-1.519, 7.471, 2.462], [0.0, 9.527, 3.178], [-1.519, 3.399, 3.178], [-3.038, 9.527, 3.178], [1.519, 3.399, 3.178], [0.0, 7.636, 3.866], [-1.519, 1.509, 3.866], [-3.038, 7.636, 3.866], [-6.076, 7.636, 3.866], [0.0, 5.727, 4.196], [3.038, 5.727, 4.196], [-3.038, 5.727, 4.196], [-6.076, 5.727, 4.196], [-4.557, 4.734, 4.484], [-1.519, 4.734, 4.484], [-3.038, 10.861, 4.484], [1.519, 4.734, 4.484], [-0.004, 1.864, 5.061], [-4.556, 8.008, 5.051], [1.516, 7.998, 5.062], [-1.513, 8.0, 5.056], [-4.551, 4.291, 6.285], [-1.53, 4.28, 6.283], [-3.029, 10.413, 6.283], [1.513, 4.264, 6.266], [1.515, 7.543, 6.814], [-4.55, 7.542, 6.801], [-0.008, 1.4, 6.816], [-1.506, 7.549, 6.81], [-3.027, 6.571, 7.181], [-6.07, 6.567, 7.194], [3.024, 6.55, 7.214], [0.003, 6.556, 7.246], [3.042, 4.62, 7.377], [-0.014, 4.605, 7.387], [-3.037, 4.656, 7.417], [-1.511, 10.779, 7.411], [-1.497, 8.887, 8.139], [-0.023, 2.725, 8.153], [-4.547, 8.87, 8.144], [-3.038, 2.739, 8.173], [1.505, 4.751, 8.771], [-4.522, 4.834, 8.85], [-1.533, 4.818, 8.877], [-3.032, 10.977, 8.861], [0.01, 9.094, 9.517], [-3.041, 9.089, 9.517], [1.521, 2.907, 9.536], [-1.536, 2.944, 9.565], [-3.017, 7.206, 9.954], [1.53, 6.074, 9.969], [-6.069, 7.175, 10.003], [3.016, 7.148, 10.056], [0.042, 7.176, 10.122], [-4.525, 6.198, 10.1], [-1.526, 6.177, 10.132], [0.012, 0.036, 10.168], [-1.522, 9.421, 10.679], [-0.003, 3.248, 10.713], [-4.54, 9.485, 10.71], [-3.064, 3.112, 10.83], [-4.538, 5.526, 11.812], [-1.521, 5.502, 11.846], [1.486, 5.612, 11.816], [-2.988, 11.776, 12.014], [1.237, 7.836, 12.216], [-1.399, 10.384, 12.353], [-0.061, 4.234, 12.408], [2.968, 4.288, 12.435], [-3.04, 5.241, 13.113], [1.448, 3.002, 13.306], [0.446, 1.104, 13.59], [-1.555, 7.684, 13.562], [-1.809, 2.847, 14.364], [0.086, 9.085, 14.606], [-5.341, 5.521, 14.948], [2.035, 6.451, 14.757], [-2.999, 10.277, 14.892], [1.793, 3.628, 15.288], [-0.629, 5.765, 15.584], [-3.241, 7.529, 15.622], [-5.901, 7.225, 16.519], [-3.183, 4.642, 16.11], [-0.532, 2.714, 16.49], [-1.255, 9.988, 17.162], [1.258, 8.056, 17.089], [3.779, 6.035, 16.847], [-4.005, 9.381, 17.643], [-1.364, 7.213, 17.893], [1.188, 5.216, 17.824], [-4.02, 6.399, 18.492], [-1.516, 4.385, 18.468], [1.102, 2.46, 18.724], [-6.681, 5.764, 19.014], [-4.094, 3.548, 19.493], [-1.636, 1.619, 19.367], [-2.331, 8.783, 20.011], [0.319, 6.857, 20.148], [3.09, 4.941, 20.08], [-5.01, 8.328, 21.012], [-2.231, 5.839, 20.584], [0.209, 4.086, 20.707]]}, "structure_relaxed_in_r2scan": {"lattice_angstrom": [[4.557, 6.128, 0.0], [-7.596, 6.128, 0.0], [1.354, 2.638, 37.01]], "species": ["Zn", "Sc", "Zn", "Sc", "Zn", "Zn", "Zn", "Zn", "Sc", "O", "O", "Sc", "Sc", "Sc", "Sc", "Sc", "O", "O", "O", "O", "O", "O", "O", "O", "Ga", "O", "Ga", "O", "Ga", "O", "O", "Ga", "Ga", "Ga", "Ga", "Ga", "O", "O", "O", "O", "O", "O", "O", "O", "Ga", "Ga", "Ga", "Ga", "O", "O", "O", "O", "Ga", "Ga", "Ga", "Ga", "O", "O", "O", "O", "O", "O", "O", "O", "Ga", "Ga", "Ga", "Ga", "O", "O", "O", "O", "Ga", "Ga", "Ga", "Ga", "O", "O", "O", "O", "O", "O", "O", "O", "Ga", "Ga", "Ga", "Ga", "O", "O", "O", "O", "Ga", "Ga", "Ga", "Ga", "O", "O", "O", "O", "O", "O", "O", "O", "Ga", "Ga", "Ga", "Ga", "O", "O", "O", "O", "Ga", "Ga", "Ga", "Ga", "O", "O", "O", "O", "O", "O", "O", "O", "Ga", "Ga", "Ga", "Ga", "O", "O", "O", "O", "Ga", "Ga", "Ga", "Ga", "O", "O", "O", "O", "O", "O", "O", "O", "Ga", "Ga", "Ga", "Ga", "O", "O", "O", "O", "Ga", "Ga", "Ga", "Ga", "O", "O", "O", "O", "O", "O", "O", "O", "Ga", "Ga", "Ga", "Ga", "O", "Ga", "O", "O", "O", "Ga", "Ga", "Ga", "O", "O", "O", "O", "O", "O", "O", "O", "Sc", "Sc", "Sc", "Sc", "Sc", "O", "Sc", "Zn", "Zn", "Zn", "Zn", "Zn", "Zn", "Sc", "Sc", "Sc", "Zn", "Zn", "Zn", "Sc", "Sc", "Sc", "Zn", "Zn", "Zn", "Sc", "Sc", "Sc", "Zn", "Zn", "Zn", "Sc", "Sc", "Sc", "Zn", "Zn", "Zn"], "cartesian_positions_angstrom": [[3.422, 4.832, -15.714], [-2.152, 8.908, -15.672], [1.083, 4.24, -15.044], [0.787, 6.933, -15.116], [-1.907, 6.272, -14.696], [0.68, 1.812, -14.509], [-4.678, 4.434, -14.729], [-4.449, 6.992, -14.414], [-4.582, 9.473, -13.165], [0.91, 7.253, -13.046], [-0.225, 0.828, -13.051], [-0.884, 8.426, -12.75], [-6.456, 5.589, -12.607], [0.156, 5.176, -12.486], [-3.105, 5.184, -12.414], [-1.804, 1.567, -12.241], [-2.857, 9.869, -12.064], [-1.513, 3.811, -11.901], [1.61, 3.93, -11.844], [-4.572, 3.912, -11.805], [2.978, 6.35, -10.733], [-0.04, 6.109, -10.673], [-3.028, 6.132, -10.681], [-6.105, 6.169, -10.706], [-3.006, 9.473, -10.24], [-1.474, 8.412, -10.125], [1.552, 3.302, -10.129], [1.572, 8.451, -10.044], [-1.476, 3.424, -10.054], [-0.002, 2.337, -9.961], [-4.509, 8.435, -9.998], [0.04, 9.479, -10.041], [-4.578, 6.544, -9.597], [-0.028, 0.413, -9.579], [1.496, 6.505, -9.537], [-1.527, 6.545, -9.534], [-3.053, 10.771, -8.896], [1.525, 4.638, -8.82], [-4.552, 4.676, -8.787], [-1.52, 4.686, -8.757], [0.014, 6.754, -8.133], [-3.027, 6.751, -8.136], [-6.086, 6.735, -8.143], [3.04, 6.719, -8.123], [3.036, 4.833, -7.438], [-1.524, 10.99, -7.431], [0.01, 4.851, -7.392], [-3.04, 4.88, -7.384], [-1.513, 9.057, -7.193], [-3.032, 2.937, -7.158], [-0.006, 2.927, -7.13], [-4.566, 9.049, -7.143], [-3.037, 8.081, -6.822], [-1.522, 1.927, -6.814], [-6.082, 8.056, -6.816], [0.005, 8.08, -6.808], [-3.04, 11.304, -6.282], [-4.566, 5.213, -6.258], [1.525, 5.204, -6.264], [-1.512, 5.227, -6.251], [0.0, 7.633, -5.035], [-1.521, 1.494, -5.033], [-3.035, 7.636, -5.04], [-6.079, 7.62, -5.034], [-3.038, 10.878, -4.484], [-4.557, 4.751, -4.484], [1.519, 4.751, -4.484], [-1.519, 4.751, -4.484], [0.0, 3.757, -4.196], [-4.557, 9.885, -4.196], [-3.038, 3.757, -4.196], [-1.519, 9.885, -4.196], [0.0, 1.848, -3.866], [-4.557, 7.976, -3.866], [1.519, 7.976, -3.866], [-1.519, 7.976, -3.866], [-3.038, 12.213, -3.178], [-4.557, 6.085, -3.178], [1.519, 6.085, -3.178], [-1.519, 6.085, -3.178], [0.0, 8.141, -2.462], [-1.519, 2.013, -2.462], [-3.038, 8.141, -2.462], [-6.076, 8.141, -2.462], [0.0, 6.251, -1.775], [3.038, 6.251, -1.775], [-3.038, 6.251, -1.775], [-6.076, 6.251, -1.775], [0.0, 4.341, -1.445], [3.038, 4.341, -1.445], [-3.038, 4.341, -1.445], [-1.519, 10.469, -1.445], [0.0, 9.476, -1.156], [-1.519, 3.348, -1.156], [-3.038, 9.476, -1.156], [1.519, 3.348, -1.156], [0.0, 0.476, -0.616], [-4.557, 6.604, -0.616], [1.519, 6.604, -0.616], [-1.519, 6.604, -0.616], [0.0, 9.008, 0.616], [-1.519, 2.88, 0.616], [-3.038, 9.008, 0.616], [1.519, 2.88, 0.616], [0.0, 0.008, 1.156], [-4.557, 6.136, 1.156], [1.519, 6.136, 1.156], [-1.519, 6.136, 1.156], [0.0, 5.143, 1.445], [3.038, 5.143, 1.445], [-3.038, 5.143, 1.445], [-6.076, 5.143, 1.445], [0.0, 3.233, 1.775], [-4.557, 9.361, 1.775], [-3.038, 3.233, 1.775], [-1.519, 9.361, 1.775], [0.0, 1.343, 2.462], [-4.557, 7.471, 2.462], [1.519, 7.471, 2.462], [-1.519, 7.471, 2.462], [0.0, 9.527, 3.178], [-1.519, 3.399, 3.178], [-3.038, 9.527, 3.178], [1.519, 3.399, 3.178], [0.0, 7.636, 3.866], [-1.519, 1.509, 3.866], [-3.038, 7.636, 3.866], [-6.076, 7.636, 3.866], [0.0, 5.727, 4.196], [3.038, 5.727, 4.196], [-3.038, 5.727, 4.196], [-6.076, 5.727, 4.196], [-4.557, 4.734, 4.484], [-1.519, 4.734, 4.484], [-3.038, 10.861, 4.484], [1.519, 4.734, 4.484], [-0.004, 1.847, 5.035], [-4.556, 7.988, 5.029], [1.517, 7.984, 5.031], [-1.515, 7.984, 5.03], [-4.554, 4.278, 6.261], [-1.528, 4.265, 6.257], [-3.03, 10.405, 6.262], [1.517, 4.249, 6.243], [1.513, 7.54, 6.808], [-4.551, 7.537, 6.808], [-0.006, 1.394, 6.817], [-1.513, 7.54, 6.812], [-3.031, 6.545, 7.11], [-6.07, 6.546, 7.124], [3.024, 6.534, 7.134], [0.001, 6.535, 7.148], [3.044, 4.606, 7.394], [-0.013, 4.588, 7.394], [-3.039, 4.627, 7.426], [-1.511, 10.758, 7.427], [-1.506, 8.878, 8.111], [-0.019, 2.723, 8.123], [-4.547, 8.867, 8.121], [-3.04, 2.733, 8.13], [1.506, 4.76, 8.741], [-4.531, 4.816, 8.818], [-1.54, 4.805, 8.834], [-3.03, 10.971, 8.831], [0.001, 9.076, 9.55], [-3.045, 9.08, 9.548], [1.521, 2.911, 9.568], [-1.53, 2.935, 9.584], [-3.036, 7.186, 9.9], [1.516, 6.094, 9.951], [-6.064, 7.159, 9.95], [3.035, 7.129, 9.988], [0.005, 7.152, 10.0], [-4.533, 6.167, 10.109], [-1.542, 6.159, 10.126], [0.02, 0.019, 10.18], [-1.533, 9.423, 10.663], [0.004, 3.264, 10.692], [-4.55, 9.501, 10.689], [-3.056, 3.055, 10.776], [-4.526, 5.44, 11.769], [-1.555, 5.465, 11.806], [1.47, 5.632, 11.755], [-2.975, 11.756, 11.984], [1.351, 7.807, 12.279], [-1.42, 10.362, 12.413], [-0.07, 4.251, 12.45], [2.952, 4.308, 12.458], [-3.064, 5.27, 13.132], [1.464, 3.041, 13.305], [0.457, 1.122, 13.661], [-1.365, 7.582, 13.572], [-1.802, 2.934, 14.391], [0.139, 9.147, 14.626], [-5.309, 5.527, 14.929], [2.071, 6.473, 14.759], [-3.037, 10.392, 14.901], [1.79, 3.643, 15.283], [-0.608, 5.709, 15.597], [-3.229, 7.613, 15.551], [-5.916, 7.226, 16.504], [-3.208, 4.701, 16.193], [-0.502, 2.688, 16.451], [-1.294, 10.021, 17.218], [1.259, 8.07, 17.14], [3.746, 6.062, 16.918], [-4.063, 9.361, 17.622], [-1.346, 7.174, 17.912], [1.155, 5.213, 17.857], [-4.012, 6.424, 18.438], [-1.503, 4.347, 18.469], [1.08, 2.458, 18.736], [-6.67, 5.792, 19.006], [-4.066, 3.548, 19.504], [-1.668, 1.647, 19.468], [-2.329, 8.784, 19.976], [0.319, 6.85, 20.239], [3.054, 4.941, 20.013], [-4.985, 8.38, 20.993], [-2.271, 5.828, 20.538], [0.158, 4.087, 20.706]]}}, {"contact_face": "(210)", "contact_strains_percent": [3.2, -3.0], "area_angstrom2": 74.5, "formula": "Ga65O106Sc27Zn23", "electron_barrier_eV": -0.03, "hole_barrier_eV": 4.21, "interface_energy_J_per_m2": -2.97, "rough_electron_barriers_at_the_semiconductors_upper_and_lower_faces_from_the_field_in_its_middle_eV": [0.04, -0.09], "k_mesh": [4, 4, 1], "largest_force_eV_per_angstrom": 0.084, "relaxation_settled": true, "thickest_mixed_layer_angstrom": 2.3, "contact_atoms": 50, "contact_atoms_over_3.6_angstrom_from_the_semiconductors": 25, "structure_from_the_learned_potential": {"lattice_angstrom": [[4.557, 6.128, 0.0], [-7.596, 6.128, 0.0], [0.009, 2.28, 37.441]], "species": ["Sc", "Sc", "Sc", "Zn", "Zn", "Zn", "Zn", "Zn", "Sc", "O", "Sc", "Sc", "Sc", "Sc", "Sc", "O", "O", "O", "O", "O", "O", "O", "O", "O", "Ga", "Ga", "O", "Ga", "Ga", "O", "O", "Ga", "Ga", "Ga", "Ga", "O", "O", "O", "O", "O", "O", "O", "O", "Ga", "Ga", "Ga", "Ga", "O", "O", "O", "O", "Ga", "Ga", "Ga", "Ga", "O", "O", "O", "O", "O", "O", "O", "O", "Ga", "Ga", "Ga", "Ga", "O", "O", "O", "O", "Ga", "Ga", "Ga", "Ga", "O", "O", "O", "O", "O", "O", "O", "O", "Ga", "Ga", "Ga", "Ga", "O", "O", "O", "O", "Ga", "Ga", "Ga", "Ga", "O", "O", "O", "O", "O", "O", "O", "O", "Ga", "Ga", "Ga", "Ga", "O", "O", "O", "O", "Ga", "Ga", "Ga", "Ga", "O", "O", "O", "O", "O", "O", "O", "O", "Ga", "Ga", "Ga", "Ga", "O", "O", "O", "O", "Ga", "Ga", "Ga", "Ga", "O", "O", "O", "O", "O", "O", "O", "O", "Ga", "Ga", "Ga", "Ga", "O", "O", "O", "O", "Ga", "Ga", "Ga", "Ga", "O", "O", "O", "O", "O", "O", "O", "O", "Ga", "Ga", "Ga", "Ga", "O", "Ga", "O", "Ga", "O", "Ga", "O", "Ga", "O", "O", "O", "O", "O", "O", "O", "Sc", "Sc", "Sc", "Sc", "Sc", "O", "Sc", "Ga", "O", "Zn", "Zn", "Zn", "Sc", "Zn", "Zn", "Zn", "Sc", "Sc", "Zn", "Zn", "Zn", "Sc", "Sc", "Sc", "Zn", "Zn", "Zn", "Sc", "Sc", "Sc", "Zn", "Zn", "Zn", "Sc", "Sc", "Sc", "Zn", "Zn", "Zn"], "cartesian_positions_angstrom": [[0.327, 8.721, -15.879], [-2.007, 10.998, -15.508], [2.996, 6.775, -15.384], [-3.851, 5.322, -15.107], [-1.321, 3.512, -15.306], [1.044, 1.528, -14.878], [-1.569, 6.084, -14.48], [0.637, 7.072, -13.909], [-4.54, 9.503, -13.294], [-3.484, 7.907, -12.886], [-1.564, 8.676, -12.752], [-2.919, 3.369, -13.095], [0.015, 4.989, -12.343], [-4.244, 6.146, -12.3], [-3.035, 12.28, -12.128], [1.621, 3.847, -11.952], [-4.544, 3.891, -11.963], [-2.993, 10.258, -11.979], [-1.441, 3.758, -11.814], [-5.902, 6.384, -11.06], [3.204, 6.342, -10.703], [0.01, 6.11, -10.73], [-3.087, 6.119, -10.683], [-1.521, 8.447, -10.319], [1.598, 3.325, -10.159], [-3.021, 9.565, -10.195], [1.5, 8.42, -9.963], [0.03, 9.504, -10.16], [-1.501, 3.253, -10.043], [-4.468, 8.486, -9.944], [0.081, 2.328, -9.904], [1.537, 6.525, -9.612], [-1.529, 6.502, -9.605], [-4.523, 6.596, -9.459], [-0.042, 0.519, -9.289], [1.602, 4.685, -8.892], [-2.969, 10.847, -8.875], [-4.611, 4.68, -8.866], [-1.524, 4.642, -8.83], [-0.019, 6.732, -8.2], [-6.047, 6.775, -8.171], [3.02, 6.763, -8.086], [-3.015, 6.736, -8.148], [-0.005, 4.866, -7.428], [3.026, 4.842, -7.391], [-1.502, 10.93, -7.414], [-3.03, 4.847, -7.399], [-1.514, 9.012, -7.282], [-3.051, 2.931, -7.19], [-4.545, 9.053, -7.193], [0.001, 2.933, -7.188], [0.0, 8.04, -6.836], [-3.027, 8.066, -6.808], [-6.069, 8.104, -6.788], [-1.533, 1.988, -6.765], [-3.023, 11.309, -6.302], [-4.558, 5.2, -6.291], [1.506, 5.19, -6.29], [-1.515, 5.201, -6.28], [-0.002, 7.618, -5.072], [-1.52, 1.471, -5.043], [-3.038, 7.61, -5.059], [-6.076, 7.597, -5.058], [-3.038, 10.878, -4.484], [-4.557, 4.751, -4.484], [1.519, 4.751, -4.484], [-1.519, 4.751, -4.484], [0.0, 3.757, -4.196], [-4.557, 9.885, -4.196], [-3.038, 3.757, -4.196], [-1.519, 9.885, -4.196], [0.0, 1.848, -3.866], [-4.557, 7.976, -3.866], [1.519, 7.976, -3.866], [-1.519, 7.976, -3.866], [-3.038, 12.213, -3.178], [-4.557, 6.085, -3.178], [1.519, 6.085, -3.178], [-1.519, 6.085, -3.178], [0.0, 8.141, -2.462], [-1.519, 2.013, -2.462], [-3.038, 8.141, -2.462], [-6.076, 8.141, -2.462], [0.0, 6.251, -1.775], [3.038, 6.251, -1.775], [-3.038, 6.251, -1.775], [-6.076, 6.251, -1.775], [0.0, 4.341, -1.445], [3.038, 4.341, -1.445], [-3.038, 4.341, -1.445], [-1.519, 10.469, -1.445], [0.0, 9.476, -1.156], [-1.519, 3.348, -1.156], [-3.038, 9.476, -1.156], [1.519, 3.348, -1.156], [0.0, 0.476, -0.616], [-4.557, 6.604, -0.616], [1.519, 6.604, -0.616], [-1.519, 6.604, -0.616], [0.0, 9.008, 0.616], [-1.519, 2.88, 0.616], [-3.038, 9.008, 0.616], [1.519, 2.88, 0.616], [0.0, 0.008, 1.156], [-4.557, 6.136, 1.156], [1.519, 6.136, 1.156], [-1.519, 6.136, 1.156], [0.0, 5.143, 1.445], [3.038, 5.143, 1.445], [-3.038, 5.143, 1.445], [-6.076, 5.143, 1.445], [0.0, 3.233, 1.775], [-4.557, 9.361, 1.775], [-3.038, 3.233, 1.775], [-1.519, 9.361, 1.775], [0.0, 1.343, 2.462], [-4.557, 7.471, 2.462], [1.519, 7.471, 2.462], [-1.519, 7.471, 2.462], [0.0, 9.527, 3.178], [-1.519, 3.399, 3.178], [-3.038, 9.527, 3.178], [1.519, 3.399, 3.178], [0.0, 7.636, 3.866], [-1.519, 1.509, 3.866], [-3.038, 7.636, 3.866], [-6.076, 7.636, 3.866], [0.0, 5.727, 4.196], [3.038, 5.727, 4.196], [-3.038, 5.727, 4.196], [-6.076, 5.727, 4.196], [-4.557, 4.734, 4.484], [-1.519, 4.734, 4.484], [-3.038, 10.861, 4.484], [1.519, 4.734, 4.484], [-0.002, 1.878, 5.067], [-4.557, 7.984, 5.067], [1.515, 7.997, 5.058], [-1.514, 8.013, 5.042], [-4.562, 4.305, 6.29], [-1.513, 4.274, 6.289], [-3.028, 10.419, 6.273], [1.515, 4.287, 6.288], [-1.507, 7.527, 6.777], [1.519, 7.536, 6.808], [-4.553, 7.49, 6.814], [-0.003, 1.438, 6.827], [3.044, 6.565, 7.194], [-0.0, 6.542, 7.217], [-3.011, 6.53, 7.142], [-6.095, 6.579, 7.246], [3.052, 4.644, 7.371], [-3.043, 4.626, 7.413], [-0.005, 4.612, 7.412], [-1.517, 10.787, 7.416], [-3.035, 2.75, 8.13], [-4.573, 8.874, 8.108], [-1.518, 8.863, 8.108], [0.027, 2.749, 8.212], [1.554, 4.82, 8.864], [-1.495, 4.727, 8.915], [-3.028, 10.887, 8.826], [-4.57, 4.845, 8.879], [-0.002, 9.13, 9.406], [1.561, 2.947, 9.464], [-3.061, 8.969, 9.424], [-1.547, 2.935, 9.698], [0.0, 7.198, 9.936], [-1.558, 6.199, 9.981], [3.113, 7.177, 9.94], [1.575, 6.196, 10.061], [-3.09, 7.115, 9.81], [-2.99, 12.228, 10.067], [-6.055, 7.173, 10.148], [-4.459, 5.897, 10.534], [-3.158, 3.062, 10.814], [-4.535, 9.274, 10.783], [-1.511, 9.256, 10.747], [0.191, 3.257, 10.959], [-1.381, 5.833, 11.803], [1.343, 6.088, 11.949], [-3.241, 11.607, 11.783], [0.192, 8.031, 12.033], [-5.711, 8.027, 12.086], [-2.787, 9.655, 12.273], [-0.027, 4.551, 12.503], [-2.851, 6.512, 13.011], [-3.991, 8.164, 13.061], [3.084, 6.26, 13.095], [-6.065, 5.64, 14.312], [-1.427, 8.298, 13.252], [-2.13, 2.779, 14.356], [0.281, 1.823, 14.66], [1.361, 4.039, 14.947], [-1.201, 8.738, 15.22], [-3.726, 4.701, 14.91], [-4.487, 8.006, 15.034], [-1.214, 5.499, 15.1], [1.272, 6.648, 15.797], [-3.686, 10.794, 15.869], [-5.711, 5.438, 16.823], [-0.797, 1.22, 16.893], [-3.148, 3.175, 16.795], [-5.701, 8.312, 17.378], [-0.52, 4.047, 17.26], [-3.036, 6.359, 17.108], [-2.949, 9.087, 17.956], [2.16, 5.067, 17.999], [-0.464, 7.043, 17.89], [-7.423, 5.704, 19.109], [-2.482, 1.69, 19.129], [-4.942, 3.698, 18.765], [-4.73, 6.616, 19.451], [0.171, 2.44, 19.635], [-2.321, 4.646, 19.448], [-4.749, 9.418, 20.281], [0.361, 5.222, 20.125], [-2.092, 7.526, 20.189], [-2.415, 10.382, 21.587], [2.859, 6.06, 21.33], [0.564, 7.65, 21.597]]}, "structure_relaxed_in_r2scan": {"lattice_angstrom": [[4.557, 6.128, 0.0], [-7.596, 6.128, 0.0], [0.121, 2.274, 37.362]], "species": ["Sc", "Sc", "Sc", "Zn", "Zn", "Zn", "Zn", "Zn", "Sc", "O", "Sc", "Sc", "Sc", "Sc", "Sc", "O", "O", "O", "O", "O", "O", "O", "O", "O", "Ga", "Ga", "O", "Ga", "Ga", "O", "O", "Ga", "Ga", "Ga", "Ga", "O", "O", "O", "O", "O", "O", "O", "O", "Ga", "Ga", "Ga", "Ga", "O", "O", "O", "O", "Ga", "Ga", "Ga", "Ga", "O", "O", "O", "O", "O", "O", "O", "O", "Ga", "Ga", "Ga", "Ga", "O", "O", "O", "O", "Ga", "Ga", "Ga", "Ga", "O", "O", "O", "O", "O", "O", "O", "O", "Ga", "Ga", "Ga", "Ga", "O", "O", "O", "O", "Ga", "Ga", "Ga", "Ga", "O", "O", "O", "O", "O", "O", "O", "O", "Ga", "Ga", "Ga", "Ga", "O", "O", "O", "O", "Ga", "Ga", "Ga", "Ga", "O", "O", "O", "O", "O", "O", "O", "O", "Ga", "Ga", "Ga", "Ga", "O", "O", "O", "O", "Ga", "Ga", "Ga", "Ga", "O", "O", "O", "O", "O", "O", "O", "O", "Ga", "Ga", "Ga", "Ga", "O", "O", "O", "O", "Ga", "Ga", "Ga", "Ga", "O", "O", "O", "O", "O", "O", "O", "O", "Ga", "Ga", "Ga", "Ga", "O", "Ga", "O", "Ga", "O", "Ga", "O", "Ga", "O", "O", "O", "O", "O", "O", "O", "Sc", "Sc", "Sc", "Sc", "Sc", "O", "Sc", "Ga", "O", "Zn", "Zn", "Zn", "Sc", "Zn", "Zn", "Zn", "Sc", "Sc", "Zn", "Zn", "Zn", "Sc", "Sc", "Sc", "Zn", "Zn", "Zn", "Sc", "Sc", "Sc", "Zn", "Zn", "Zn", "Sc", "Sc", "Sc", "Zn", "Zn", "Zn"], "cartesian_positions_angstrom": [[0.328, 8.772, -15.796], [-2.082, 10.924, -15.597], [2.965, 6.763, -15.451], [-4.006, 5.412, -14.99], [-1.153, 3.472, -15.121], [1.099, 1.434, -14.814], [-1.626, 6.058, -14.421], [0.67, 7.081, -13.851], [-4.621, 9.484, -13.325], [-3.488, 7.958, -12.8], [-1.584, 8.778, -12.851], [-2.952, 3.504, -13.085], [-0.001, 4.965, -12.36], [-4.305, 6.245, -12.262], [-3.117, 12.268, -12.239], [1.612, 3.848, -11.902], [-4.588, 3.927, -11.909], [-3.005, 10.276, -11.951], [-1.491, 3.792, -11.753], [-6.03, 6.381, -10.893], [3.188, 6.358, -10.714], [0.01, 6.084, -10.697], [-3.125, 6.139, -10.634], [-1.531, 8.438, -10.238], [1.577, 3.33, -10.143], [-3.033, 9.548, -10.218], [1.484, 8.427, -9.896], [0.01, 9.497, -10.146], [-1.515, 3.257, -10.021], [-4.49, 8.493, -9.886], [0.067, 2.365, -9.801], [1.556, 6.522, -9.652], [-1.533, 6.509, -9.631], [-4.537, 6.599, -9.428], [0.038, 0.488, -9.416], [1.588, 4.695, -8.854], [-2.974, 10.824, -8.856], [-4.6, 4.661, -8.815], [-1.536, 4.651, -8.791], [-0.02, 6.732, -8.163], [-6.044, 6.761, -8.118], [3.078, 6.753, -8.092], [-3.035, 6.737, -8.1], [-0.002, 4.885, -7.432], [3.04, 4.867, -7.424], [-1.506, 10.94, -7.416], [-3.024, 4.85, -7.403], [-1.509, 9.027, -7.184], [-3.037, 2.932, -7.11], [-4.545, 9.079, -7.114], [0.005, 2.964, -7.091], [0.01, 8.037, -6.831], [-3.032, 8.073, -6.803], [-6.07, 8.11, -6.792], [-1.512, 1.958, -6.788], [-3.022, 11.311, -6.274], [-4.557, 5.196, -6.264], [1.52, 5.214, -6.268], [-1.514, 5.22, -6.252], [-0.0, 7.628, -5.038], [-1.516, 1.487, -5.021], [-3.038, 7.629, -5.028], [-6.075, 7.618, -5.03], [-3.038, 10.878, -4.484], [-4.557, 4.751, -4.484], [1.519, 4.751, -4.484], [-1.519, 4.751, -4.484], [0.0, 3.757, -4.196], [-4.557, 9.885, -4.196], [-3.038, 3.757, -4.196], [-1.519, 9.885, -4.196], [0.0, 1.848, -3.866], [-4.557, 7.976, -3.866], [1.519, 7.976, -3.866], [-1.519, 7.976, -3.866], [-3.038, 12.213, -3.178], [-4.557, 6.085, -3.178], [1.519, 6.085, -3.178], [-1.519, 6.085, -3.178], [0.0, 8.141, -2.462], [-1.519, 2.013, -2.462], [-3.038, 8.141, -2.462], [-6.076, 8.141, -2.462], [0.0, 6.251, -1.775], [3.038, 6.251, -1.775], [-3.038, 6.251, -1.775], [-6.076, 6.251, -1.775], [0.0, 4.341, -1.445], [3.038, 4.341, -1.445], [-3.038, 4.341, -1.445], [-1.519, 10.469, -1.445], [0.0, 9.476, -1.156], [-1.519, 3.348, -1.156], [-3.038, 9.476, -1.156], [1.519, 3.348, -1.156], [0.0, 0.476, -0.616], [-4.557, 6.604, -0.616], [1.519, 6.604, -0.616], [-1.519, 6.604, -0.616], [0.0, 9.008, 0.616], [-1.519, 2.88, 0.616], [-3.038, 9.008, 0.616], [1.519, 2.88, 0.616], [0.0, 0.008, 1.156], [-4.557, 6.136, 1.156], [1.519, 6.136, 1.156], [-1.519, 6.136, 1.156], [0.0, 5.143, 1.445], [3.038, 5.143, 1.445], [-3.038, 5.143, 1.445], [-6.076, 5.143, 1.445], [0.0, 3.233, 1.775], [-4.557, 9.361, 1.775], [-3.038, 3.233, 1.775], [-1.519, 9.361, 1.775], [0.0, 1.343, 2.462], [-4.557, 7.471, 2.462], [1.519, 7.471, 2.462], [-1.519, 7.471, 2.462], [0.0, 9.527, 3.178], [-1.519, 3.399, 3.178], [-3.038, 9.527, 3.178], [1.519, 3.399, 3.178], [0.0, 7.636, 3.866], [-1.519, 1.509, 3.866], [-3.038, 7.636, 3.866], [-6.076, 7.636, 3.866], [0.0, 5.727, 4.196], [3.038, 5.727, 4.196], [-3.038, 5.727, 4.196], [-6.076, 5.727, 4.196], [-4.557, 4.734, 4.484], [-1.519, 4.734, 4.484], [-3.038, 10.861, 4.484], [1.519, 4.734, 4.484], [-0.001, 1.869, 5.034], [-4.561, 7.98, 5.036], [1.511, 7.987, 5.034], [-1.519, 7.996, 5.016], [-4.576, 4.299, 6.263], [-1.533, 4.275, 6.267], [-3.045, 10.424, 6.253], [1.503, 4.305, 6.266], [-1.533, 7.547, 6.786], [1.495, 7.568, 6.824], [-4.565, 7.511, 6.817], [-0.016, 1.446, 6.822], [3.022, 6.58, 7.114], [-0.023, 6.554, 7.153], [-3.035, 6.53, 7.086], [-6.105, 6.57, 7.161], [3.034, 4.665, 7.386], [-3.066, 4.618, 7.44], [-0.027, 4.628, 7.414], [-1.531, 10.781, 7.429], [-3.083, 2.762, 8.131], [-4.599, 8.897, 8.074], [-1.552, 8.886, 8.077], [0.02, 2.771, 8.146], [1.506, 4.866, 8.837], [-1.527, 4.758, 8.86], [-3.087, 10.941, 8.785], [-4.586, 4.843, 8.844], [-0.061, 9.13, 9.486], [1.491, 2.97, 9.456], [-3.124, 9.014, 9.463], [-1.552, 2.982, 9.766], [-0.03, 7.228, 9.952], [-1.562, 6.22, 9.987], [3.06, 7.201, 9.902], [1.522, 6.22, 10.088], [-3.097, 7.144, 9.794], [-3.048, 12.247, 10.089], [-6.114, 7.189, 10.087], [-4.497, 5.953, 10.476], [-3.167, 3.107, 10.809], [-4.644, 9.3, 10.71], [-1.629, 9.401, 10.651], [0.088, 3.314, 10.851], [-1.466, 5.646, 11.725], [1.355, 6.086, 11.962], [-3.274, 11.593, 11.779], [0.537, 8.119, 12.326], [-5.638, 8.023, 12.069], [-2.634, 9.702, 12.364], [-0.056, 4.51, 12.548], [-2.732, 6.5, 12.99], [-3.865, 8.161, 12.928], [3.1, 6.199, 13.157], [-5.885, 5.668, 14.373], [-1.278, 8.327, 13.202], [-2.08, 2.637, 14.432], [0.402, 1.839, 14.585], [1.566, 4.001, 14.881], [-1.143, 8.678, 15.222], [-3.604, 4.595, 14.834], [-4.296, 8.041, 14.95], [-1.175, 5.543, 15.057], [1.266, 6.569, 15.829], [-3.554, 10.835, 15.894], [-5.524, 5.068, 16.862], [-0.818, 1.282, 16.751], [-3.223, 3.153, 16.876], [-5.659, 8.145, 17.246], [-0.467, 3.988, 17.164], [-2.981, 6.243, 17.102], [-2.853, 9.012, 17.912], [2.187, 4.899, 17.934], [-0.459, 7.048, 17.869], [-7.414, 5.651, 18.979], [-2.404, 1.556, 19.034], [-4.964, 3.501, 19.022], [-4.746, 6.448, 19.324], [0.236, 2.421, 19.464], [-2.296, 4.466, 19.329], [-4.68, 9.32, 20.132], [0.396, 5.178, 20.048], [-2.118, 7.294, 20.228], [-2.311, 10.287, 21.414], [2.897, 5.973, 21.198], [0.562, 7.724, 21.422]]}}], "notes_on_the_results": {"notes": ["in cells 1, 2, 3 and 4 one or more of the contact's atoms have at least four O neighbours, as in their oxide, which the mixed layer's thickness can miss; the barrier is that of this reacted interface", "in cells 1, 2, 3 and 4 the two interfaces together hold much more O than the semiconductor's formula gives, as the search could add and remove atoms; a real contact with less O to draw on could have another barrier", "at electron barriers under 0.31 eV the Fermi level is inside r²SCAN's own conduction band, whose electrons may hold the barrier up", "in 2 of its 4 cells the two crystals have mixed, so the interface isn't abrupt: the barrier there is that of the mixed layer found, and not of the contact's own crystal and face, and the interface energy includes the heat of that reaction, as far as this thin cell and short search let it go", "the search could add or remove atoms at the chemical potentials given, as if from a reservoir, and the interface energy includes what that gained; had the two crystals been their only source, with pure elements left over, the same cells would give −1.64 J/m², or less if those elements reacted in turn", "the valence edge is the highest level on the k-mesh, without spin–orbit coupling, so the gap and the hole barrier may be a little over this method's converged values"]}, "run_times": ["structure search with the learned potential PET-MAD, 4 runs (220 to 222 atoms): 795 to 982 s each on 16 vCPUs (AMD EPYC).", "r²SCAN relaxation, 4 runs (220 to 222 atoms): 223 to 1,662 s each on 16 vCPUs (AMD EPYC, Intel Xeon).", "r²SCAN single point (220 atoms): 468 s on 60 vCPUs (Intel Xeon).", "r²SCAN single point, 3 runs (221 to 222 atoms): 200 to 256 s each on 60 vCPUs (Intel Xeon)."]}